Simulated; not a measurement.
{"formula": "CsNaPaCl6", "space_group": "P-31c", "property": "orbital make-up of the electronic states", "method": {"name": "r²SCAN+rVV10, with Löwdin's projections of the states", "program": "our DFT code", "known_error": "In our tests on 61 crystals, our DFT code and VASP agreed within 0.05 eV on a centre and 1 point on a share nine times in ten, but another choice of orbitals often changes a share by 10 to 60% of itself, and typically moves a centre by 0.1 eV, or by 0.3 for an early metal's d and 0.7 for a metal's p."}, "notes": ["Our DFT code projects the states on free atoms' orbitals, made orthogonal by Löwdin's method, and our own script averages over energy, so counts and shares are approximate.", "A shell's centre is the mean energy of the middle 80% of its filled states, over all its element's atoms, and its marks are the means around their 10% and 90% points. Its count includes its share of the bonds, so a formally empty shell has one too.", "Energies are from the valence-band top, and states are counted down to −12 eV, or −17 for Cs 5p, Pa 6d and Cl 3p. A shell may have gaps between its marks, so its centre is a mean and needn't be a level. Weight in a distant band can pull a mark far out, and the centre too.", "In reality the 5f states of Pa are much changed by spin–orbit coupling and by correlation, which are left out, so their figures are only a rough guide.", "The shares of the highest filled and the lowest empty state are means over any states that are degenerate with them. Those within 0.3 eV can differ, since a flatter band nearby can outweigh that state.", "The rest of the states lies in shells that aren't named, such as most elements' outer s, or in no orbital, as between the atoms. Most metals' empty p shells aren't projected on, so their neighbours' counts and shares take in part of that weight.", "The empty d shell of Cs isn't projected on, so the other atoms' shares take in part of that weight.", "The d shell of Pa is wide enough to take in part of the neighbours' states, so its weight in the filled states can be too high.", "These states are calculated without spin–orbit coupling, which would split Cs 5p.", "The remaining notes are on the crystal's structure and ground state.", "Few compounds of Pa have been made, so a missing competing phase is likelier than usual.", "A partly filled 5f shell has several states in r²SCAN, and a calculation can end in one that is up to 0.1 eV per atom above the lowest, with another gap and another ranking of the magnetic orders.", "r²SCAN puts the filled 5f levels of protactinium too high and the empty ones too low, so the real gap may be much wider than r²SCAN's, as it was by 1.5 to 2 eV in our tests of three dioxides.", "With spin–orbit coupling a gap in r²SCAN+rVV10 is usually too narrow, so it needn't be nearer the real one than the gap without.", "r²SCAN+rVV10 can choose the wrong magnetic order, or give one to a crystal that really has none."], "caution": "The crystal's structure or ground state is in some doubt; see the notes after the results.", "structure": {"cell": {"a": 7.071, "c": 15.026}, "sites": [["Cs", "2b", 0, 0, 0], ["Na", "2c", "1/3", "2/3", 0.25], ["Pa", "2d", "2/3", "1/3", 0.25], ["Cl", "12i", 0.0129, 0.3764, 0.648]], "relaxed_in": "r²SCAN+rVV10", "starting_structure": "a calculated one from the Alexandria database"}, "values": {"filled_shells": {"Cs 5p": {"electrons_per_atom": 6.0, "centre_eV": -8.65, "lower_mark_eV": -8.7, "upper_mark_eV": -8.4}, "Pa 6d": {"electrons_per_atom": 2.1, "centre_eV": null, "lower_mark_eV": null, "upper_mark_eV": -4.3}, "Pa 5f": {"electrons_per_atom": 1.8, "centre_eV": -1.63, "lower_mark_eV": -3.9, "upper_mark_eV": 0.0}, "Cl 3p": {"electrons_per_atom": 5.4, "centre_eV": -4.01, "lower_mark_eV": -5.0, "upper_mark_eV": -3.3}}, "shares_within_0.3_eV_of_the_valence_band_top_percent": {"Pa 5f": 99}, "shares_within_0.3_eV_of_the_conduction_band_bottom_percent": {"Pa 5f": 87, "Cl 3p": 10, "the rest": 3}, "shares_of_the_highest_filled_state_percent": {"Pa 5f": 99}, "shares_of_the_lowest_empty_state_percent": {"Pa 5f": 87, "Cl 3p": 8, "the rest": 4}, "other_spins_edge_below_the_valence_band_top_eV": 3.25, "other_spins_edge_above_the_conduction_band_bottom_eV": 0.34, "top_and_bottom_have_opposite_spins": false}, "ground_state": {"method": "r²SCAN+rVV10", "program": "our DFT code", "energy_above_hull_meV_per_atom": 40, "magnetic_order": "ferromagnetic", "kind_of_order_is_decided_in_this_method": false}, "notes_on_the_results": {"notes": ["Part of Pa 6d lies far down, among the s bands, which pull its lower mark down to −16.3 eV, and can pull its centre too, which comes out at −6.87 eV, so neither is given as a value.", "The highest energy at which Cs 5p holds most of the states is −8.59 eV, and the next band begins 3.45 eV above that.", "The remaining notes are on the crystal's structure and ground state.", "The ground state's moments on protactinium are the spins alone, without the orbital moments that spin–orbit coupling brings. The real moments on protactinium, and their order, may be quite different, or they may vanish.", "The magnetic order is undecided, since the lowest states are too close to rank with confidence. The spins lie 7.1 Å or more apart and hardly couple, so they would be paramagnetic at all but the lowest temperatures."]}, "run_times": {"this_property": ["Our DFT code, r²SCAN+rVV10 single point with density of states (18 atoms, 48 k-points, 324-point k-mesh for the density of states, spin-polarised): 55 s on 16 vCPUs (AMD EPYC)."]}}